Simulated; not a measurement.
{"formula": "IrTe2", "space_group": "C2/m", "property": "surface energy and work function", "of": {"face": "(2 0 -1)", "termination": "Te, with Te at 0.32 Å and Ir at 0.90 Å beneath it as cut"}, "method": {"name": "r²SCAN on a slab", "program": "dft", "known_error": "In our r²SCAN tests, work functions were 0.2 eV too low on average and up to 0.7 (37 faces of 16 crystals), and five elements' mean surface energies within 21% of measurement; compounds' are untested."}, "notes": ["The surface stress is rough: in our test on one face of a metal, it went from 0.8 to 1.9 N/m with the mesh and the thickness.", "The cut breaks 4.4 Ir–Te (2.61 Å) and 2.2 Te–Te (2.97 Å) bonds per nm², for the two new faces together.", "The slab is bare and stoichiometric. A learned potential (PET-OMat) chose its cut and starting positions, from which r²SCAN relaxed it. A reconstruction may have been missed, and no other thickness was tried.", "The values leave out spin–orbit coupling."], "structure": {"cell": {"a": 20.057, "b": 4.028, "c": 5.405, "beta": 90.35}, "sites": [["Ir", "2a", 0, 0, 0], ["Ir", "4i", 0.3406, 0, 0.5025], ["Te", "4i", 0.1209, 0, 0.2132], ["Te", "4i", 0.2193, 0, 0.7376], ["Te", "4i", 0.4558, 0, 0.2785]], "relaxed_in": "r²SCAN", "starting_structure": "a calculated one from the Materials Project", "slab": {"atoms": 27, "thickness_A": 14.3, "surface_cell": {"a": 4.03, "b": 11.54, "gamma": 79.9}}}, "values": {"surface_energy_J_per_m2": 0.53, "work_function_eV": 5.11, "tensile_surface_stress_averaged_over_directions_N_per_m": 0.9, "outer_atoms_move_out_from_slab_middle_A": {"Te": -0.19}}, "measured": ["Measured on IrTe2 (P-3m1): work function 5.3 eV (single crystal, (001) face, 298 K, photoemission secondary-electron edge)."], "ground_state": {"method": "r²SCAN", "program": "dft", "energy_above_hull_meV_per_atom": 0, "magnetic_order": "none"}, "run_times": {"this_property": ["The learned potential PET-OMat, first guess at the structure, which DFT may not use (9 atoms): 11 s on 4 vCPUs (AMD EPYC).", "The learned potential PET-OMat, screening and relaxations of candidate slabs, 3 runs (at most 112 atoms): from 34 s (1 face) to 4.5 min (17 faces) on 16 vCPUs (AMD EPYC), summing to 5.9 min.", "r²SCAN relaxation in a fixed cell, 3 runs (cell with vacuum): from 32 s (18 atoms, 63 k-points, 6 steps) to 1.7 min (54 atoms, 14 k-points, 6 steps) on 16 vCPUs (AMD EPYC), summing to 3.4 min.", "r²SCAN single point, 6 runs: from 33 s (18 atoms, 140 k-points, cell with vacuum) to 2.4 min (54 atoms, 30 k-points, cell with vacuum) on 16 vCPUs (AMD EPYC), summing to 6.2 min.", "Together these used 4.1 vCPU-hours.", "These runs were for 3 cuts of its faces together."]}}